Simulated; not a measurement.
{"formula": "MnPaTiO6", "space_group": "C2/c", "property": "refractive index and optical absorption", "method": {"name": "r²SCAN+U by independent particles, moved to HSE06's gap, without excitons, local fields, phonons or spin–orbit coupling", "program": "dft", "known_error": "We have no test on magnets, and in our tests on 54 other crystals with direct gaps over 1.2 eV, it missed the refractive index measured below the gap by 3% on average."}, "notes": ["In a magnet one shift for all transitions is crude, and those within an ion's own shell, which colour many such crystals, are missing. If p, d or f levels of Pa form a band edge, spin–orbit coupling mixes them, which can brighten a weak or forbidden transition, though not one that parity forbids, and can shrink the spread between polarisations. r²SCAN+U misplaces the f levels of Pa, so the transitions from or to them are unreliable.", "The onsets share the error of HSE06's gap. In our tests on 44 magnetic insulators of 3d metals, HSE06 missed the measured gap, mostly an edge of absorption, by 0.7 eV on average, and was usually too wide.", "The remaining notes are on the crystal's structure and ground state.", "Few compounds of Pa have been made, so a missing competing phase is likelier than usual.", "In our tests on oxides, the gap in r²SCAN with a U missed measured ones by 0.5 eV on average, and was about as often too wide as too narrow.", "r²SCAN+U can choose the wrong magnetic order, or give one to a crystal that really has none.", "With a U, an order of the d orbitals can distort a crystal far more than it really does."], "values": {"refractive_index_at_long_wavelengths": 2.28, "electronic_permittivity": 5.22, "refractive_index_at_589_nm": 2.4, "refractive_index_at_589_nm_by_polarisation": {"at 28° from c": 2.23, "at 34° from a": 2.38, "along b": 2.59}, "birefringence_at_long_wavelengths": 0.304, "birefringence_at_589_nm": 0.364, "abbe_number": null, "onset_of_direct_absorption_at_1_per_μm_eV": 2.73, "onset_above_band_gap_eV": 0.24, "onset_of_direct_absorption_at_10_per_μm_eV": 3.29, "direct_absorption_at_589_nm_per_μm": 0, "efficiency_of_an_ideal_solar_cell_0.5_μm_thick_by_direct_absorption_percent": 8.1}, "structure": {"cell": {"a": 5.649, "b": 8.977, "c": 8.683, "beta": 95.99}, "sites": [["Mn", "4a", 0, 0, 0], ["Pa", "4e", 0, 0.3309, 0.25], ["Ti", "4e", 0, 0.6682, 0.25], ["O", "8f", 0.1269, 0.4806, 0.6339], ["O", "8f", 0.136, 0.1622, 0.6284], ["O", "8f", 0.1734, 0.1582, 0.1252]], "relaxed_in": "r²SCAN+U (U = 1.7 eV on Mn and 1.4 eV on Ti)", "starting_structure": "a calculated one from the Alexandria database"}, "ground_state": {"method": "r²SCAN+U", "program": "dft", "energy_above_hull_meV_per_atom": 195, "magnetic_order": "ferromagnetic"}, "notes_on_the_results": {"notes": ["Every transition is moved up by 1.17 eV, which makes the least direct gap 2.57 eV, as in HSE06. The band gap in HSE06 is 2.49 eV, and without a phonon or the flip of a spin nothing is absorbed between the two.", "The transition across r²SCAN+U's least direct gap, at Γ, is weak: its Kane energy 2|p|²/m is 0.06 eV, as a mean over polarisations. The first transition at that point whose mean Kane energy is 1 eV or more lies 1.78 eV higher.", "Some polarisation reaches 1 per μm at 2.70 eV, and at 2.78 eV all of them do, a spread of 0.08 eV. The first polarisation lies along b and the last at 46° from c, 90° apart.", "Up to 10 eV, the mean ε₂, smoothed by 0.1 eV, has a peak of 6.2 at 5.6 eV.", "The mean index rises by 0.1333 from 656 to 486 nm, for an Abbe number of 10.5, which doesn't count, since the crystal absorbs at or near those wavelengths.", "Sunlight (AM1.5G) offers 6.3 mA/cm² above the band gap of 2.49 eV, of which a film 500 nm thick on a mirror, with no reflection at its front, absorbs 4.1 by direct transitions. With only the radiative loss of a perfect absorber with that gap, a film's efficiency would be 8.1%.", "The remaining notes are on the crystal's structure and ground state.", "The crystal's relaxation began in space group P-31c with 18 atoms in the primitive cell, and didn't keep that symmetry."]}, "run_times": {"this_property": ["HSE06 single point with band energies (18 atoms, 45 k-points, bands at 8 k-points, spin-polarised): 4.0 min on 16 vCPUs (AMD EPYC).", "r²SCAN+U single point with independent-particle optics, 2 runs (18 atoms, 180 k-points, spin-polarised): 54 s (1 k-point for the optics, 67 empty bands) and 11 min (94 empty bands, k·p interpolation between the k-points) on 16 vCPUs (Intel Xeon).", "Together these used 4.3 vCPU-hours."]}}